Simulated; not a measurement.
{"formula": "CuScSb2S5", "space_group": "Cmc2_1", "property": "self-trapping of a carrier as a small polaron", "of": {"carrier": "hole"}, "method": {"name": "r²SCAN+rVV10 supercell at one k-point, searched from several distortions in PBEsol, with the carrier's self-interaction avoided by taking its energy from an orbital of the distorted, neutral cell and its forces from a run with a twentieth of it", "program": "VASP 6.6.1, with our DFT code for the permittivities", "known_error": "In 34 cases in oxides and halides, of which only three were free holes, it agreed with measurement on whether a carrier traps itself."}, "notes": ["Only a few of the crystal's bonds and sites were distorted, so a trap elsewhere isn't ruled out.", "The values leave out spin–orbit coupling.", "The remaining notes are on the crystal's structure and ground state.", "r²SCAN+rVV10 puts Cu's and Ag's filled d levels too high, so such a compound's gap is typically 0.6 to 1.1 eV too narrow, and can close."], "structure": {"cell": {"a": 3.777, "b": 17.925, "c": 11.718}, "sites": [["Cu", "4a", 0, 0.0737, 0], ["Sc", "4a", 0, 0.2997, 0.4495], ["Sb", "4a", 0, 0.3491, 0.7845], ["Sb", "4a", 0, 0.4123, 0.1866], ["S", "4a", 0, 0.0058, 0.163], ["S", "4a", 0, 0.1524, 0.4346], ["S", "4a", 0, 0.189, 0.0922], ["S", "4a", 0, 0.2115, 0.795], ["S", "4a", 0, 0.4412, 0.395]], "relaxed_in": "r²SCAN+rVV10", "starting_structure": "a calculated one from the Alexandria database"}, "values": {"trapping_energy_eV": 0.0}, "ground_state": {"method": "r²SCAN+rVV10", "program": "our DFT code", "energy_above_hull_meV_per_atom": 16, "magnetic_order": "none"}, "notes_on_the_results": {"notes": ["The supercell has 54 atoms, and its images lie 10.6 Å apart. In that cell, at one mean-value k-point, away from Γ, VASP relaxed eight starting distortions with PBEsol, in which none bound the hole, and then the likeliest of them with r²SCAN+rVV10. In r²SCAN+rVV10, at that k-point, the undistorted cell's highest filled orbital is 48% on Cu, 41% on S and 6% on Sc, counting only what lies within spheres about the atoms.", "No self-trapped hole was found. From the likeliest starting structure it spread too far to count as localised in both functionals, even when the forces that it exerts on the atoms were artificially increased. So the trapping energy is given as 0. A large polaron, wider than the cell, isn't ruled out.", "A starting distortion around a single atom was calculated for Cu, S and Sb, and for no other element. A lower state may have been missed, since the starting structures covered three of the five sites of S."]}, "run_times": {"this_property": ["Our DFT code, r²SCAN single point, 2 runs (18 atoms): 16 s (24 k-points) and 47 s (120 k-points) on 4 vCPUs (AMD EPYC).", "Our DFT code, r²SCAN single point with band energies, 2 runs (18 atoms, 81 k-points): 16 s (bands at 16 k-points) and 26 s (bands at 86 k-points) on 16 vCPUs (AMD EPYC).", "Our DFT code, r²SCAN DFPT Γ-point phonons, permittivity and Born charges with their ground state (18 atoms, 81 k-points, further k-points of its own for the field's response): 2.3 min on 16 vCPUs (Intel Xeon).", "pydefect, finite-size charge corrections: 3 s on 4 vCPUs (AMD EPYC)."]}}